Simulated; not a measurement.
{"formula": "Na4Zr2Si3O12", "space_group": "R-3c", "property": "relaxed structure and formation energy", "method": {"name": "r²SCAN", "program": "dft", "known_error": "On oxides and halides in our tests, it missed measured formation enthalpies by 0.07 eV per atom and volumes by 1% on average. Its competing phases and elements may have used any of our builds. Put on one zero, their energies agreed within 0.13 meV per atom in nine of ten, but about one magnetic run in fifty ended in another state."}, "notes": ["A learned potential took the relaxation's first steps, and DFT finished it. No distortion of lower symmetry was looked for, except any that an order of spins or orbitals brings, so the crystal may be unstable against one.", "The hull is built from a list of measured and predicted phases of these elements, in the same method. Most of those were relaxed by a learned potential and then loosely by DFT, which in a few left the potential's cell as it was.", "In our tests the cohesive energies of 22 transition metals missed by 0.4 eV per atom on average, and a compound carries its elements' errors in proportion.", "A label such as Na1 counts that element's sites, in the structure's order.", "The formation energy is relative to bcc Na, ω-Zr (lower in r²SCAN than its usual form), diamond Si and O₂ molecules.", "The gap in r²SCAN is typically 20 to 30% too narrow, by our tests."], "values": {"formation_energy_eV_per_atom": -2.984, "energy_above_hull_meV_per_atom": 2, "cohesive_energy_eV_per_atom": 6.02, "band_gap_eV": 5.07, "gap_is_direct": true, "least_direct_gap_eV": 5.07, "density_g_per_cm3": 3.39, "volume_Å3_per_atom": 12.86, "magnetic_order": "none", "dimensions_of_bonding": 3, "is_polar": false, "nearest_neighbours_Å": {"Si–O": 1.63, "Zr–O": 2.04, "Na–O": 2.44}, "neighbours": {"Na1": "6 O at 2.44 Å", "Na2": "8 O (6 at 2.53 to 2.61 and 2 at 3.13 Å) and 3 Si (1 at 3.09 and 2 at 3.12 Å) [2 more O at 3.31 Å]", "Zr": "6 O (3 at 2.04 and 3 at 2.14 Å) [ZrO₆ octahedron, angles 82 to 99°]", "Si": "4 O at 1.63 Å [SiO₄ tetrahedron, angles 107 to 113°]", "O1": "1 Si at 1.63 Å, 1 Zr at 2.04 Å (Si–O–Zr 154°) and 2 Na at 2.61 and 3.13 Å", "O2": "1 Si at 1.63 Å, 1 Zr at 2.14 Å (Si–O–Zr 139°) and 3 Na (1 at 2.44, 1 at 2.53 and 1 at 2.55 Å)"}, "shortest_distances_of_other_pairs_Å": {"Na–Zr": 3.21, "Na–Na": 3.46, "Zr–Si": 3.53}, "lowest_mixture_of_other_formulas": [{"formula": "Na2ZrSi2O7", "space_group": "P-1", "share_of_atoms": 0.571, "formation_energy_eV_per_atom": -3.004, "structure_is_from": "the Materials Project"}, {"formula": "Na2ZrSiO5", "space_group": "P2_1/c", "share_of_atoms": 0.429, "formation_energy_eV_per_atom": -2.96, "structure_is_from": "the Materials Project"}], "energy_above_that_mixture_meV_per_atom": 2}, "measured": ["Measured at an unlisted temperature, in space group R3c: a = 9.188 Å and c = 22.203 Å (Kristallografiya 26, 293, 1981; COD 1530787). The relaxed volume is 0.2% smaller. The relaxed crystal is more symmetric than the measured one: its cell's shape differs by strains of up to 0.9%, and its atoms are displaced by up to 0.12 Å.", "Measured: formation enthalpy -1519.3 kcal/mol (298 K).", "Measured: volume 12.56 Å³/atom (diffraction)."], "structure": {"cell": {"a": 9.224, "c": 21.989}, "sites": [["Na", "6b", 0, 0, 0], ["Na", "18e", 0.3675, 0, 0.25], ["Zr", "12c", 0, 0, 0.146], ["Si", "18e", 0.7022, 0, 0.25], ["O", "36f", 0.012, 0.2003, 0.6902], ["O", "36f", 0.0176, 0.1844, 0.417]], "relaxed_in": "r²SCAN", "before_relaxation": {"source": "a calculated one from the Materials Project", "space_group": "R-3c", "cell": {"a": 9.326, "c": 22.379}, "sites": [["Na", "6b", 0, 0, 0], ["Na", "18e", 0.3678, 0, 0.25], ["Zr", "12c", 0, 0, 0.1465], ["Si", "18e", 0.703, 0, 0.25], ["O", "36f", 0.014, 0.2006, 0.6907], ["O", "36f", 0.0187, 0.1854, 0.4163]]}}, "notes_on_the_results": {"notes": ["Through its 6 O, Na1 shares faces with 2 Zr, edges with 6 Na, and corners with 6 Si. Through its 8 O, Na2 shares faces with 2 Zr, edges with 2 Na and 3 Si, and corners with 8 Na, 2 Zr and 2 Si. Through its 6 O, Zr shares faces with 4 Na, and corners with 3 Na and 6 Si. Through its 4 O, Si shares edges with 3 Na, and corners with 4 Na and 4 Zr.", "No other structure of this formula was found to lie lower.", "The relaxed crystal is itself among the listed phases, one from the Materials Project, and the Materials Project or the COD lists a sample in its space group.", "No moments survive from a start with parallel spins.", "The band gap is direct, at Γ."]}, "run_times": {"relaxation_and_ground_state": ["The learned potential PET-MAD, first guess at the structure, which DFT may not use (42 atoms): 15 s on 4 vCPUs (AMD EPYC).", "r²SCAN single point, 2 runs (42 atoms): 7 s (4×4×4 k-mesh) and 10 s (3×3×3 k-mesh, spin-polarised) on 16 vCPUs.", "r²SCAN relaxation (42 atoms, 3×3×3 k-mesh, 5 steps): 12 s on 16 vCPUs (AMD EPYC).", "r²SCAN single point with band energies (42 atoms, 3×3×3 k-mesh, bands at 30 k-points): 16 s on 16 vCPUs (AMD EPYC).", "r²SCAN single point with band energies (42 atoms, 3×3×3 k-mesh, bands at 3 k-points): 18 s on 4 vCPUs (AMD EPYC).", "Together these used 14 vCPU-minutes."]}}